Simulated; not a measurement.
{"material": "amorphous B₆₀C₁₇N₁₅H₈ at 2.468 g/cm³", "family": "covalent amorphous films", "design": {"base": "B", "second": "H", "second_percent": 8, "third": "N", "third_percent": 15, "fourth": "C", "fourth_percent": 17, "packing": 87}, "nominal_atomic_percent": {"B": 60.0, "C": 17.0, "H": 8.0, "N": 15.0}, "method": "One cell of this glass, which learned potentials quenched from the melt and DFT then relaxed. One cell's values scatter about the glass's. Springs hindered gas molecules from forming while it was hot, and where there is Si they also hinder any O from bonding to C or H. The density is an input. So fast a quench leaves far more dangling bonds than a real film has, and the composition may really crystallise or unmix. VASP then calculated the cells in r²SCAN+rVV10 at one k-point, without spin. A cell counts as relaxed if no force is over 0.15 eV/Å. A learned potential proposes how the ions follow a strain or a field, and directions in which it slides are pinned. That can leave one cell's modulus a fifth too high. The moduli are Voigt's averages, an upper bound. Neighbours are counted within 0.4 Å of the sum of their covalent radii but not across four-membered rings, and their means are over the atoms other than hydrogen. The mean bond length averages each kind of bond's median, and leaves out bonds to hydrogen. The formation energy is from the elements' crystals and molecules, whose runs had their own cutoff and k-meshes, with no correction. The electrons' responses are plain r²SCAN's. The spectrum is of independent electrons on a finer mesh, with the empty bands raised by HSE06's shift. The index is at 633 nm, from ε∞ in a finite field, with that spectrum's dispersion. A defect's absorption can pull a cell's index below √ε∞.", "check_against_measurements": {"summary": "Against measurements on deposited films, at their measured densities, this method's mean error, and its root-mean-square error in a change, were: Young's modulus 15% high and 31% (9 cases, and 4 with no value); index 31% high and 76% (10 cases, and 7 with no value); dielectric constant κ 4% low and 23% (13 cases, and 1 with no value). Over amorphous materials of all sorts, they were 1% high and 2% for 50 bond lengths, and 1% high and 13% for 53 coordination numbers. The index did no better than predicting no change. No formation energy or thermal conductivity was compared.", "properties": {"Young's modulus": {"bar": "missed, with an error in a change of 31%, against a bar of 22% and 143% for predicting no change", "least_change_taken_as_resolved": "37%"}, "dielectric constant κ": {"bar": "missed, with an error in a change of 23%, against a bar of 15% and 40% for predicting no change", "least_change_taken_as_resolved": "27%"}, "mean bond length": {"bar": "missed, with an error in a change of 2.7% among films, against a bar of 2% and 22% for predicting no change", "least_change_taken_as_resolved": "4%"}, "mean coordination number": {"bar": "missed, with an error in a change of 13% (15% among films), against a bar of 10% and 69% for predicting no change", "least_change_taken_as_resolved": "17%"}}, "failed": {"refractive index": "an error in a change of 76%, against a bar of 3.5% and 18% for predicting no change"}}, "atoms_in_the_cell": {"B": 64, "C": 18, "H": 8, "N": 16}, "density_g_per_cm3": 2.468, "youngs_modulus_gpa": 329.82, "mean_coordination": 4.245, "mean_bond_length_angstrom": 1.638, "formation_energy_ev_per_atom": -0.135, "pressure_gpa": 4.361, "static_dielectric_constant": 10.946, "refractive_index": 2.693, "bulk_modulus_gpa": 212.533, "shear_modulus_gpa": 132.846, "electronic_dielectric_constant": 7.434, "hse06_gap_between_levels_at_gamma_ev": 0.946, "failures": [], "structure_from_the_learned_potential": {"cubic_cell_side_angstrom": 9.154, "positions_angstrom": {"B": [[3.298, 0.444, 2.376], [0.373, 4.837, 1.798], [8.064, 6.69, 0.61], [5.395, 6.062, 0.186], [5.241, 8.416, 3.928], [5.309, 6.396, 7.582], [2.591, 2.42, 6.362], [2.594, 3.943, 2.488], [4.471, 5.015, 8.22], [2.846, 5.786, 8.205], [1.25, 5.173, 4.195], [6.0, 6.561, 5.28], [6.041, 1.931, 5.126], [4.571, 3.305, 8.244], [3.292, 0.914, 7.031], [2.631, 8.105, 3.127], [5.653, 1.464, 1.426], [1.509, 6.812, 1.108], [3.917, 7.297, 4.014], [0.133, 7.013, 3.103], [6.797, 2.166, 9.064], [4.931, 0.684, 2.925], [3.689, 5.446, 0.583], [4.25, 8.428, 5.401], [7.082, 6.949, 3.046], [2.56, 8.228, 4.846], [1.47, 1.28, 0.714], [4.289, 7.261, 0.985], [5.187, 7.732, 8.732], [7.168, 3.248, 5.583], [0.181, 8.371, 1.92], [0.307, 6.838, 5.781], [6.272, 1.863, 3.321], [7.488, 7.643, 7.173], [4.86, 0.818, 4.728], [3.899, 1.896, 0.167], [3.569, 5.25, 5.642], [2.247, 0.51, 3.791], [6.594, 8.686, 8.696], [9.014, 0.295, 6.315], [1.929, 7.859, 7.159], [8.749, 3.129, 0.316], [1.99, 3.775, 9.121], [5.873, 3.345, 4.433], [7.722, 8.416, 4.732], [0.125, 2.622, 5.401], [1.147, 4.548, 6.728], [3.153, 0.773, 5.244], [3.343, 8.483, 0.028], [8.935, 9.012, 8.744], [5.323, 2.862, 0.568], [0.239, 2.218, 7.805], [4.276, 8.1, 2.5], [2.901, 3.534, 5.135], [5.764, 4.977, 3.995], [7.22, 4.765, 1.756], [4.364, 4.101, 4.358], [8.226, 2.923, 3.039], [8.146, 5.063, 4.141], [7.774, 5.268, 6.845], [8.28, 0.672, 4.127], [4.209, 7.639, 6.972], [7.951, 0.929, 1.49], [3.586, 1.599, 3.694]], "C": [[1.361, 7.537, 2.441], [3.283, 3.174, 3.632], [6.893, 5.613, 0.524], [7.28, 3.794, 7.086], [3.843, 5.949, 7.016], [3.719, 2.19, 7.699], [8.427, 3.736, 1.722], [6.624, 6.412, 6.718], [6.748, 0.735, 0.6], [0.188, 0.421, 1.021], [7.918, 2.897, 8.181], [6.551, 7.642, 4.284], [4.547, 5.85, 4.506], [8.437, 3.55, 4.476], [3.141, 8.665, 7.659], [2.951, 0.798, 0.853], [2.792, 6.805, 0.344], [6.954, 5.419, 3.138]], "H": [[6.63, 8.965, 7.42], [1.133, 7.491, 7.968], [7.175, 5.003, 8.831], [6.223, 3.867, 7.342], [0.551, 5.531, 8.925], [1.193, 0.935, 3.512], [5.329, 3.78, 1.34], [6.996, 1.791, 5.892]], "N": [[1.044, 2.574, 0.056], [2.877, 4.174, 1.053], [8.153, 7.395, 2.096], [0.072, 6.155, 4.319], [1.435, 4.752, 2.858], [0.077, 0.713, 7.637], [2.049, 4.826, 5.374], [0.35, 5.945, 0.7], [8.025, 7.81, 8.634], [0.93, 2.94, 6.615], [1.614, 7.582, 5.813], [9.146, 5.603, 6.645], [8.389, 8.12, 6.043], [9.022, 1.223, 5.216], [1.868, 4.684, 8.033], [7.804, 1.492, 2.936]]}}, "structure_relaxed_by_dft": {"cubic_cell_side_angstrom": 9.154, "positions_angstrom": {"B": [[3.292, 0.497, 2.317], [0.451, 4.804, 1.791], [8.095, 6.648, 0.622], [5.404, 6.072, 0.224], [5.251, 8.441, 3.873], [5.319, 6.395, 7.61], [2.605, 2.409, 6.353], [2.608, 3.959, 2.49], [4.473, 5.011, 8.238], [2.855, 5.767, 8.221], [1.265, 5.17, 4.209], [5.964, 6.699, 5.369], [6.05, 2.013, 4.992], [4.579, 3.316, 8.241], [3.281, 0.9, 7.06], [2.623, 8.164, 3.08], [5.565, 1.361, 1.308], [1.526, 6.798, 1.106], [3.885, 7.359, 3.981], [0.17, 6.974, 3.089], [6.804, 2.125, 9.038], [4.939, 0.696, 2.87], [3.695, 5.426, 0.586], [4.259, 8.465, 5.368], [7.052, 6.933, 3.063], [2.543, 8.297, 4.823], [1.454, 1.253, 0.686], [4.308, 7.266, 0.984], [5.205, 7.742, 8.74], [7.186, 3.227, 5.642], [0.169, 8.38, 1.903], [0.286, 6.851, 5.752], [6.375, 1.526, 3.449], [7.482, 7.652, 7.185], [4.844, 0.87, 4.717], [3.842, 1.85, 0.055], [3.526, 5.319, 5.645], [2.248, 0.583, 3.746], [6.661, 8.6, 8.695], [9.081, 0.245, 6.302], [1.879, 7.89, 7.114], [8.782, 3.131, 0.348], [1.993, 3.749, 9.101], [5.729, 3.599, 4.907], [7.703, 8.417, 4.759], [0.119, 2.608, 5.406], [1.146, 4.544, 6.729], [3.139, 0.819, 5.217], [3.379, 8.463, 9.129], [8.973, 8.967, 8.726], [5.316, 2.805, 0.559], [0.238, 2.185, 7.792], [4.276, 8.132, 2.456], [2.927, 3.535, 5.147], [5.68, 5.116, 4.078], [7.225, 4.744, 1.814], [4.313, 4.19, 4.344], [8.298, 2.888, 3.052], [8.156, 5.041, 4.161], [7.774, 5.273, 6.874], [8.319, 0.645, 4.127], [4.241, 7.674, 6.974], [7.937, 0.873, 1.459], [3.61, 1.642, 3.659]], "C": [[1.353, 7.58, 2.432], [3.317, 3.205, 3.613], [6.898, 5.585, 0.576], [7.304, 3.791, 7.145], [3.829, 5.987, 7.024], [3.652, 2.237, 7.675], [8.471, 3.731, 1.761], [6.628, 6.402, 6.73], [6.719, 0.687, 0.569], [0.17, 0.411, 0.99], [7.952, 2.871, 8.219], [6.541, 7.654, 4.297], [4.423, 5.933, 4.46], [8.425, 3.531, 4.468], [3.098, 8.651, 7.614], [2.931, 0.787, 0.795], [2.796, 6.811, 0.349], [6.918, 5.392, 3.207]], "H": [[6.699, 8.86, 7.371], [1.09, 7.465, 7.903], [7.195, 4.978, 8.874], [6.243, 3.884, 7.426], [0.622, 5.492, 8.941], [1.213, 1.05, 3.426], [5.269, 3.706, 1.365], [6.998, 1.875, 5.836]], "N": [[1.039, 2.567, 0.06], [2.85, 4.152, 1.045], [8.165, 7.371, 2.149], [0.069, 6.139, 4.288], [1.459, 4.753, 2.875], [0.143, 0.67, 7.623], [2.05, 4.826, 5.389], [0.378, 5.913, 0.72], [8.056, 7.772, 8.653], [0.928, 2.927, 6.604], [1.587, 7.621, 5.757], [9.134, 5.593, 6.617], [8.391, 8.094, 6.042], [9.049, 1.193, 5.206], [1.851, 4.685, 8.039], [7.816, 1.447, 2.902]]}}, "run_times": ["melt and quenches on learned NEPs in LAMMPS, and an anneal on PET-MAD-S 1.6, 6 runs (106 to 108 atoms): 6,248 to 6,884 s each on 4 vCPUs (AMD EPYC).", "r²SCAN+rVV10 relaxation in VASP, 6 runs (106 to 108 atoms): 292 to 818 s each on 16 vCPUs (AMD EPYC, Intel Xeon).", "r²SCAN response to a field in VASP, 3 runs (106 atoms): 337 to 850 s each on 16 vCPUs (AMD EPYC, Intel Xeon).", "r²SCAN+rVV10 force constants in VASP, 3 runs (106 atoms): 313 to 718 s each on 16 vCPUs (AMD EPYC).", "r²SCAN+rVV10 elastic constants in VASP, 6 runs (106 to 108 atoms): 606 to 955 s each on 16 vCPUs (AMD EPYC).", "HSE06 levels in VASP, 4 runs (106 atoms): 42 to 83 s each on 16 vCPUs (AMD EPYC).", "r²SCAN optical spectrum in VASP, 4 runs (106 atoms): 166 to 230 s each on 16 vCPUs (AMD EPYC, Intel Xeon).", "r²SCAN response to a field in VASP, with no result: 4,113 s on 16 vCPUs (AMD EPYC)."]}